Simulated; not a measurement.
{"formula": "AgInTeSe", "space_group": "Cc", "property": "point defect", "of": {"defect": "F on Te's site"}, "method": {"name": "r²SCAN+rVV10 supercell at one k-point, searched from several starting structures in PBEsol, corrected for its size, and set against HSE06's band edges", "program": "VASP 6.6.1, with our DFT code for the band edges and the permittivity, and pydefect 0.10.1 for the correction"}, "notes": ["Charges from +1 to −1 were calculated, in a supercell of 48 atoms whose images lie 11.7 Å apart. There, at one mean-value k-point, away from Γ, VASP relaxed eleven defect structures with PBEsol, and then, with r²SCAN+rVV10, the best at each charge that the defect held. A relaxation stops, often at its first step in the second functional, once it is predicted to gain under 4 meV more in the first or 8 meV in the second, and that gain is counted. One that runs out of steps may have up to 50 meV left. The size correction (after Kumagai and Oba) uses a static permittivity of 10.3 to 11.2 by axis, from our DFT code's perturbation theory with r²SCAN. That functional gives this crystal a direct gap of only 0.48 eV, so the permittivity is a rough one, from a coarse k-mesh that avoids the points of high symmetry.", "F₂ is taken as no richer than at 1000 K and 1 bar, and all else is at 0 K.", "Only the nearest neighbours are listed, so longer bonds may be left out.", "The remaining notes are on the crystal's structure and ground state.", "r²SCAN+rVV10 puts Cu's and Ag's filled d levels too high, so such a compound's gap is typically 0.6 to 1.1 eV too narrow, and can close.", "With spin–orbit coupling a gap in r²SCAN+rVV10 is usually too narrow, so it needn't be nearer the real one than the gap without."], "values": {"host_band_gap_eV": 0.92, "stable_charges": [1, 0], "transition_levels": [{"charges": "+1/0", "above_valence_band_eV": 0.91, "below_conduction_band_eV": 0.01, "kind": "shallow donor"}], "formation_energy_with_fermi_level_at_valence_band_top_eV": {"+1": 0.86, "0": 1.78, "-1": 2.71}, "formation_energy_with_fermi_level_in_mid_gap_eV": 1.33, "growth_for_these_energies": {"favours_the_defect": "most", "chemical_potentials_from_elements_at_0_K_eV": {"F": -3.5, "Te": -0.24}, "in_equilibrium_with": ["the phases into which the crystal would decompose, in its place", "elemental Ag", "solid Ag₂Te from the Materials Project", "solid AgInTe₂ from the Materials Project", "solid InF₃ from the Materials Project"]}}, "structure": {"cell": {"a": 8.888, "b": 8.899, "c": 7.527, "beta": 125.23}, "sites": [["Ag", "4a", 0, 0.1396, 0], ["In", "4a", 0.0198, 0.383, 0.4984], ["Te", "4a", 0.135, 0.1214, 0.7482], ["Se", "4a", 0.1362, 0.3796, 0.2495]], "relaxed_in": "r²SCAN+rVV10", "starting_structure": "a calculated one from the Open Quantum Materials Database"}, "ground_state": {"method": "r²SCAN+rVV10", "program": "our DFT code", "energy_above_hull_meV_per_atom": 7, "magnetic_order": "none"}, "notes_on_the_results": {"notes": ["Aligned by the mean electrostatic potential, HSE06's valence-band top lies 0.29 eV below r²SCAN+rVV10's, and its conduction-band bottom 0.20 eV above r²SCAN+rVV10's, whose gap is 0.43 eV with the supercell's settings. These values leave out spin–orbit coupling, which narrows the ground state's gap by 0.10 eV. Unless it is said below, a deep level stays put while those edges move, so its depth changes by that edge's shift.", "The level (+1/0) is shallow: no deeper state of its electron was found by a search that began in PBEsol, and a hydrogen-like model with a calculated band mass of 0.09 free-electron masses binds it by roughly 0.011 eV. No negative state was found to be stable in the gap (though −1 misses by only 0.01 eV).", "At a charge of +1, it has 2 In at 2.18 Å, where Te had 2 Ag at 2.78 Å and 2 In at 2.79 Å (of which 2 Ag are now 4.09 to 4.27 Å away), and lies 1.2 Å off the site.", "At a charge of −1 it or the atoms near it can rearrange, but the best such structure that was found misses being stable by 0.01 eV where it comes nearest: it has 1 In at 2.08 Å and 1 Ag at 2.42 Å, where Te had 2 Ag at 2.78 Å and 2 In at 2.79 Å (of which 1 Ag is now 3.72 Å away and 1 In is now 3.03 Å away), and lies 1.1 Å off the site, and one In atom has moved 0.9 Å towards the defect's site.", "These energies put the crystal 7 meV per atom above its competing phases of other formulas, which is within the functional's error, so it is taken as level with them, which narrows the chemical potentials' range or fixes them."], "on_the_method": {"known_error": "Twenty donors' levels were 0.15 eV from measured ones on average, but the seven deeper than 0.1 eV were 0.4 off and the worst 1.4; formation energies were 0.5 eV off for Schottky and Frenkel pairs, nearly all in halides, and a like calculation of neutral oxygen vacancies was 0.8 eV off."}}, "run_times": {"this_property": ["Our DFT code, r²SCAN single point, 2 runs (8 atoms): 12 s (36 k-points) and 30 s (180 k-points) on 4 vCPUs (AMD EPYC).", "Our DFT code, r²SCAN single point with band energies (8 atoms, 100 k-points, bands at 146 k-points): 18 s on 16 vCPUs (AMD EPYC).", "Our DFT code, r²SCAN single point with band energies (8 atoms, 100 k-points, bands at 5 k-points): 19 s on 4 vCPUs (AMD EPYC).", "Our DFT code, HSE06 single point with band energies (8 atoms, 75 k-points, bands at 1 k-point): 2.7 min on 16 vCPUs (AMD EPYC).", "Our DFT code, HSE06 single point (8 atoms, 75 k-points): 2.3 min on 16 vCPUs (AMD EPYC).", "Our DFT code, r²SCAN single point with band energies (8 atoms, 75 k-points, bands at 4 k-points): 14 s on 4 vCPUs (AMD EPYC).", "Our DFT code, r²SCAN DFPT permittivity and Born charges with their ground state (8 atoms, 32 k-points): 2.3 min on 16 vCPUs (AMD EPYC).", "Our DFT code, r²SCAN DFPT Γ-point phonons with their ground state (8 atoms, 32 k-points): 12 min on 16 vCPUs (AMD EPYC).", "pydefect, finite-size charge corrections, 12 runs: 2 to 3 s each on 4 vCPUs (AMD EPYC), summing to 26 s.", "Its runs, timed or not, include those on the perfect crystal, and any on an element, but not those behind its hull of competing phases."]}}